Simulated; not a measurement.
{"formula": "La2(HPO3)3", "space_group": "Pnma", "property": "spin–orbit splittings at the band edges", "method": {"name": "r²SCAN with spin–orbit coupling", "program": "dft", "known_error": "In our tests on 11 semiconductors with no atom heavier than tellurium, r²SCAN's split-off energies were typically 5% under the measured ones (in Carrier and Wei, arXiv:cond-mat/0403409), while its gaps are usually too narrow, and its spin splittings have had only one test against measurement (Sakano et al., arXiv:1205.3005)."}, "notes": ["The bands, and so the gap, were made self-consistent with spin–orbit coupling, with no atom moved.", "The crystal has an inversion, which with time reversal keeps every level twofold, so no band's spins are split.", "Coordinates of k are in the reciprocal axes of the conventional cell.", "The remaining notes are on the crystal's structure and ground state.", "The gap in r²SCAN is typically 20 to 30% too narrow, by our tests."], "values": {"r²SCAN_gap_without_the_coupling_eV": 5.36, "r²SCAN_gap_with_the_coupling_eV": 5.31, "valence_top_at": "near k = (0, 0, 0.33)", "conduction_bottom_at": "near k = (0.5, 0.5, 0.08)", "valence_spin_splitting_meV": 0, "valence_spin_splitting_coefficient_α_eV_Å": 0, "conduction_spin_splitting_meV": 0, "conduction_spin_splitting_coefficient_α_eV_Å": 0}, "structure": {"cell": {"a": 8.31, "b": 14.621, "c": 7.071}, "sites": [["La", "8d", 0.1999, 0.0731, 0.1513], ["H", "4c", 0.3787, 0.25, 0.5584], ["H", "8d", 0.1075, 0.1854, 0.732], ["P", "4c", 0.4662, 0.25, 0.3882], ["P", "8d", 0.0495, 0.1023, 0.6639], ["O", "4c", 0.1468, 0.25, 0.0709], ["O", "8d", 0.0667, 0.0316, 0.8266], ["O", "8d", 0.0733, 0.6606, 0.7872], ["O", "8d", 0.1253, 0.6128, 0.3888], ["O", "8d", 0.1622, 0.0716, 0.5042]], "relaxed_in": "r²SCAN", "starting_structure": "a measured one from the Crystallography Open Database"}, "ground_state": {"method": "r²SCAN", "program": "dft", "energy_above_hull_meV_per_atom": 38, "magnetic_order": "none"}, "notes_on_the_results": {"notes": ["Without the coupling, neither edge is a threefold level that lies clear of the other bands, so no split-off energy is given."]}, "run_times": {"this_property": ["r²SCAN+SOC single point with band energies (68 atoms, 12 k-points, with a search for the band edges over many further k-points): 65 s on 16 vCPUs (AMD EPYC)."]}}